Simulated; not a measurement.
{"formula": "BaMgAu2Al", "space_group": "I-4m2", "property": "optical response and colour of a metal", "method": {"name": "r²SCAN", "program": "dft", "known_error": "In our tests on 21 metals, its reflectance near 633 nm missed the measured one by 4 percentage points in the median, but by 19 to 28 in copper, TiN and AuAl₂, and in an earlier test by 38 in VN."}, "notes": ["The spectrum is that of independent particles, without local fields or spin–orbit coupling. The free electrons' damping isn't calculated, but taken as 0.1 eV. The transitions between bands are smeared by 0.1 eV, and their lifetimes, which would smooth peaks and dips, are left out.", "A reflectance is a flat surface's at normal incidence, and the colour is that of its mirror reflection in daylight. They and ε are means over polarisations. The film is free-standing and has that mean ε, and the sunlight is AM1.5G. The sphere is far smaller than the wavelength, and a value for a range is a mean over photon energy. The dip is the lowest clear local minimum from 390 to 750 nm, and its place is only rough.", "r²SCAN puts the filled d bands of Au too high, so any transitions from them begin too low, in a true metal by some tenths of an eV.", "The lowest plasmon is taken as the first energy at which ε₁ rises through zero with an ε₂ under 2, or under 5 if that zero is sharp. The strongest peak of energy loss can lie far higher."], "structure": {"cell": {"a": 4.485, "c": 11.983}, "sites": [["Ba", "2a", 0, 0, 0], ["Mg", "2c", 0, 0.5, 0.25], ["Au", "4e", 0, 0, 0.3717], ["Al", "2d", 0, 0.5, 0.75]], "relaxed_in": "r²SCAN", "starting_structure": "a calculated one from the Alexandria database"}, "values": {"unscreened_plasma_energy_of_free_electrons_eV": 4.67, "least_unscreened_plasma_energy_over_polarisations_eV": 3.31, "polarisation_of_plasmon_and_onset": "across c", "lowest_plasmon_eV": 4.21, "interband_onset_eV": null, "width_of_clear_window_above_plasmon_eV": 0.0, "reflectance_percent": {"450 nm": 59, "550 nm": 65, "633 nm": 70, "650 nm": 69}, "permittivity_at_633_nm": {"ε1": -14, "ε2": 16}, "dip_in_reflectance": {"wavelength_nm": 460, "reflectance_percent": 58}, "interband_ε2": {"0.5 eV": 55, "0.75 eV": 36, "1 eV": 38, "1.25 eV": 31, "1.5 eV": 26, "2 eV": 14, "3 eV": 6.6, "5 eV": 5.7}, "plasmonic_quality_−ε1/ε2_at_633_nm": 0.88, "colour_CIELAB": {"L*": 85, "a*": 2, "b*": 5, "C*": 5}, "sunlight_absorbed_by_an_opaque_piece_percent": 32, "daylight_through_a_10_nm_film_percent": 33, "width_of_hyperbolic_range_eV": 0.0, "absorption_of_a_small_sphere_in_water_um2_per_um3": {"400 to 700 nm": 23, "700 to 1350 nm": 4.7}, "mean_interband_ε2_from_800_to_2500_nm": 35}, "ground_state": {"method": "r²SCAN", "program": "dft", "energy_above_hull_meV_per_atom": 18, "magnetic_order": "none"}, "notes_on_the_results": {"notes": ["The free electrons' plasma energy is 4.67 eV (5.2 across c and 3.3 along c). The plasmon is given for light polarised across c, where the crystal conducts best. With the transitions between bands, the lowest plasmon lies at 4.21 eV, where that polarisation's ε₁ rises through zero and ε₂, with the free electrons' part, is 2.5. With such a loss a zero counts only if its width is under a fifth of its energy, and this one's width is 0.78 eV. By axis, the lowest plasmons are: 4.21 eV across c and 7.67 eV (a zero at 0.61 eV is too damped) along c.", "Up to 8 eV, the mean ε₂ of the transitions between bands has a local peak of 5.7 at 5.1 eV. For light polarised across c, the ε₂ of the transitions between bands is already over 1 at 0.3 eV, the lowest energy that is looked at, so no onset is given. It is over 1 at the plasmon, so no clear window, in which it would stay under 1, opens there.", "At 633 nm, depending on the polarisation, it reflects 66% across c and 76% along c, a contrast of 10 points.", "Between 0.5 and 5 eV, a small sphere of it in water absorbs with its most prominent peak at 3.65 eV, where its cross-section for each volume is 102 μm² per μm³ and ε is −2.7 + 3.4i. The sphere's plasmon needs ε₁ near −3.5 and a small ε₂.", "From 4.22 eV to 5.26 eV, ε₁ is negative for one polarisation and positive for another, and that is the widest of several such stretches. But to count as hyperbolic it has to be larger in size than ε₂ in both, and no such range is 0.05 eV wide. Within that stretch it comes nearest at 4.92 eV, where ε is 1.7 + 5.7i across c and −1.6 + 5.4i along c."]}, "run_times": {"this_property": ["r²SCAN single point with independent-particle optics (5 atoms, 512 k-points, 72 bands, k·p interpolation between the k-points): 58 s on 4 vCPUs (AMD EPYC)."]}}